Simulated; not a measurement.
{"formula": "CoRuSn4", "space_group": "I422", "property": "Mössbauer parameters", "of": {"nucleus": "119Sn"}, "method": {"name": "r²SCAN", "program": "dft", "known_error": "In our tests its isomer shifts missed 27 measured ones by 0.12 mm/s on average, and its splittings were typically a quarter off, and too large for tin(II)."}, "notes": ["The parameters are for atoms at rest. Velocities are for the γ ray of 23.87 keV. The splitting has the sign of eQVzz, for the excited level's tabulated quadrupole moment Q of −132 mb (Stone, IAEA, INDC(NDS)-0833, 2021).", "The hyperfine field rests on the calculated magnetic order, leaves out its orbital and dipolar parts, and isn't given as a value. At Sb in Pd₂MnSb it was 15% too large (Phys. Rev. C 13, OSTI 7362589).", "The isomer shift is against CaSnO₃ or SnO₂, from the density at the nucleus by a straight line that is fitted to the measured shifts of 27 sites. How well it ranks similar crystals hasn't been tested.", "Spin–orbit coupling is left out, which can move the gradients at and beside Sn. In our tests it moved some heavy elements' by next to nothing, and Bi's in Bi₂Se₃ by over half.", "The gradients are those of the magnetic state, whose order, uneven filling of the orbitals or slight distortion can give a site a gradient or an asymmetry that the structure's symmetry forbids.", "A range runs over a site's atoms, which the magnetic state makes differ.", "The remaining notes are on the crystal's structure and ground state.", "r²SCAN puts the magnetic metals Cr, Fe and Co too low in energy beside many of their compounds, so one that has been made can seem unstable, most of all where that element is among its competing phases. r²SCAN puts grey tin, the reference for Sn, about 0.1 eV per atom too far below white tin, the metal (against the real difference in Mehl et al., arXiv:2010.07168). So a metal's formation energy can be about 0.1 eV too high for each Sn atom, as our fit to measured intermetallics also finds, with a wide scatter. That changes its energy above the hull only where elemental Sn is a competing phase.", "r²SCAN can give a metal moments that are too large, or that the real one lacks, and can choose the wrong order."], "structure": {"cell": {"a": 6.48, "c": 5.465}, "sites": [["Co", "2a", 0, 0, 0], ["Ru", "2b", 0, 0, 0.5], ["Sn", "8j", 0.1619, 0.6619, 0.25]], "relaxed_in": "r²SCAN", "starting_structure": "a calculated one, made by putting other elements into a structure from the Materials Project or the Crystallography Open Database and relaxing it with the learned potential PET-OMat"}, "values": {"sites": {"Sn": {"isomer_shift_mm_per_s": {"from": 2.0, "to": 2.03}, "quadrupole_splitting_mm_per_s": {"from": 0.96, "to": 1.13}, "Vzz_1e21_V_per_m2": {"from": -12.7, "to": -11.4}, "asymmetry": {"from": 0.3, "to": 0.67}, "contact_hyperfine_field_T": null}}}, "ground_state": {"method": "r²SCAN", "program": "dft", "energy_above_hull_meV_per_atom": 86, "magnetic_order": "antiferromagnetic"}, "notes_on_the_results": {"notes": ["At Sn, a coarser mesh of k-points changes the quadrupole splitting by 0.13 mm/s.", "At Sn the calculation gives a contact hyperfine field of size 0.0 to 10.7 T."]}, "run_times": {"this_property": ["r²SCAN single point with electric field gradients, 2 runs (12 atoms, spin-polarised): 50 s (384 k-points) and 6.0 min (864 k-points) on 16 vCPUs (AMD EPYC).", "r²SCAN single point (12 atoms, 384 k-points, spin-polarised): 67 s on 16 vCPUs (AMD EPYC).", "Together these used 2.1 vCPU-hours."]}}